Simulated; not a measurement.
{"formula": "EuPd2P2", "space_group": "I4/mmm", "property": "relaxed structure and formation energy", "method": {"name": "r²SCAN", "program": "dft", "known_error": "On compounds other than oxides and halides in our tests, it missed measured formation enthalpies by 0.06 eV per atom and volumes by 1.6% on average. Its competing phases and elements may have used any of our builds. Put on one zero, their energies agreed within 0.13 meV per atom in nine of ten, but about one magnetic run in fifty ended in another state."}, "notes": ["A learned potential took the relaxation's first steps, and DFT finished it. No distortion of lower symmetry was looked for, except any that an order of spins or orbitals brings, so the crystal may be unstable against one.", "The hull is built from a list of measured and predicted phases of these elements, in the same method. Most of those were relaxed by a learned potential and then loosely by DFT, which in a few left the potential's cell as it was.", "In our tests the cohesive energies of 22 transition metals missed by 0.4 eV per atom on average, and a compound carries its elements' errors in proportion.", "The states at the Fermi level are averaged over about 0.1 eV.", "r²SCAN puts Eu's filled 4f levels too high, which narrows the gap of a compound of divalent Eu or closes it, and its volume can be 5% too small.", "r²SCAN can choose the wrong magnetic order in a metal."], "values": {"formation_energy_eV_per_atom": -0.985, "energy_above_hull_meV_per_atom": 0, "cohesive_energy_eV_per_atom": 4.42, "band_gap_eV": 0.0, "states_at_fermi_level_per_eV_per_atom": 0.5, "unenhanced_sommerfeld_coefficient_mJ_per_K2_per_mol_of_atoms": 1.18, "density_g_per_cm3": 8.28, "volume_Å3_per_atom": 17.12, "magnetic_order": "antiferromagnetic", "kind_of_order_is_decided_in_this_method": true, "net_moment_μB_per_formula_unit": 0.0, "dimensions_of_bonding": 3, "is_polar": false, "nearest_neighbours_Å": {"P–P": 2.21, "Pd–P": 2.49, "Eu–P": 3.15}, "neighbours": {"Eu": "8 P at 3.15 Å and 8 Pd at 3.22 Å [2 more P at 3.81 Å]", "Pd": "4 P at 2.49 Å, 4 Pd at 2.95 Å and 4 Eu at 3.22 Å [PdP₄ tetrahedron, angles 107 to 114°]", "P": "1 P at 2.21 Å, 4 Pd at 2.49 Å and 4 Eu at 3.15 Å"}, "lowest_mixture_of_other_formulas": [{"formula": "Eu2Pd4P3", "space_group": "I-4m2", "share_of_atoms": 0.45, "formation_energy_eV_per_atom": -1.042, "structure_is_by_analogy": true}, {"formula": "Eu2Pd3P3", "space_group": "Immm", "share_of_atoms": 0.4, "formation_energy_eV_per_atom": -1.078, "structure_is_by_analogy": true}, {"formula": "PdP2", "space_group": "C2/c", "share_of_atoms": 0.15, "formation_energy_eV_per_atom": -0.497, "structure_is_from": "the Materials Project"}], "energy_above_that_mixture_meV_per_atom": -10}, "structure": {"cell": {"a": 4.176, "c": 9.816}, "sites": [["Eu", "2a", 0, 0, 0], ["Pd", "4d", 0, 0.5, 0.25], ["P", "4e", 0, 0, 0.3876]], "relaxed_in": "r²SCAN", "before_relaxation": {"source": "a calculated one from the Materials Project", "space_group": "I4/mmm", "cell": {"a": 4.186, "c": 9.797}, "sites": [["Eu", "2a", 0, 0, 0], ["Pd", "4d", 0, 0.5, 0.25], ["P", "4e", 0, 0, 0.3875]]}}, "measured": ["The measured magnetic order is antiferromagnetic, at 2 K, by magnetisation measurements, on a single crystal (Drachuck et al., arXiv:1601.03025, 2016).", "The measured Néel temperature is 18.2 K, from magnetisation and resistivity, on a single crystal (Drachuck et al., arXiv:1601.03025, 2016).", "The measured Weiss temperature is −30 ± 3 K, from the magnetic susceptibility, on a single crystal (Drachuck et al., arXiv:1601.03025, 2016).", "The measured effective moment of the f ion is 7.6 μB, from the magnetic susceptibility, on a single crystal (Drachuck et al., arXiv:1601.03025, 2016).", "A real order can be non-collinear, or repeat over a longer distance than any of the few arrangements that are calculated."], "notes_on_the_results": {"notes": ["Through its 8 P, Eu shares faces with 4 Eu, edges with 4 Eu and 8 Pd, and corners with 16 Pd. Through its 4 P, Pd shares edges with 4 Eu and 4 Pd, and corners with 8 Eu and 4 Pd (Pd–P–Pd 114°).", "The formation energy is relative to distorted bcc Eu (antiferromagnetic in r²SCAN), fcc Pd (ferromagnetic in r²SCAN, unlike the real metal; the moments lower that metal by about 10 meV per Pd atom) and black P (measured enthalpies usually start from red P or else from white P, which lies higher).", "Learned potentials relaxed some other structures of this formula and put them higher, and DFT didn't calculate them, so one may still be lower. The nearest are in space groups P4/mmm and P4/nmm, and are estimated to lie about 50 and 65 meV per atom higher.", "The relaxed crystal is itself among the listed phases, one from the Materials Project, and the Materials Project or the COD lists a sample in its space group."]}, "run_times": {"relaxation_and_ground_state": ["r²SCAN single point, 6 runs (spin-polarised): from 7 s (5 atoms, 128 k-points) to 16 s (10 atoms, 256 k-points, light settings) on 4 vCPUs (AMD EPYC), summing to 70 s.", "r²SCAN single point, 2 runs (10 atoms, spin-polarised): 10 s (256 k-points, light settings) and 15 s (576 k-points) on 16 vCPUs (AMD EPYC).", "r²SCAN relaxation (5 atoms, 512 k-points, spin-polarised, 5 steps): 12 s on 4 vCPUs (AMD EPYC).", "r²SCAN single point with band energies (10 atoms, 576 k-points, bands at 420 k-points, spin-polarised): 30 s on 16 vCPUs (AMD EPYC).", "Together these used 20 vCPU-minutes."]}}